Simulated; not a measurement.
{"formula": "C24H31BN9Tl", "space_group": "R3m", "property": "refractive index and optical absorption", "method": {"name": "r²SCAN+rVV10 by independent particles, moved to HSE06's gap, without excitons, local fields, phonons or spin–orbit coupling", "program": "dft", "known_error": "In our tests on three crystals of molecules or rare-gas atoms the refractive index was 6 to 9% too high, partly because their relaxed cells are denser than the measured ones."}, "notes": ["If p, d or f levels of Tl form a band edge, spin–orbit coupling mixes them, which can shrink the spread between polarisations.", "The onsets rest on HSE06's gap, which is too narrow in such crystals, and leave out excitons, which lower a real edge and so take back much of that error, or reverse it. In our two tests, that gap lay 0.3 and 0.4 eV above the measured edge of absorption.", "Coordinates of k are in the reciprocal axes of the conventional cell.", "The remaining notes are on the crystal's structure and ground state.", "In a crystal of molecules, the gap in r²SCAN+rVV10 was typically 35 to 45% narrower than by G₀W₀ in our tests."], "structure": {"cell": {"a": 16.663, "c": 7.97}, "sites": [["Tl", "3a", 0, 0, -0.0076], ["B", "3a", 0, 0, 0.4485], ["C", "9b", 0.0864, 0.9136, 0.5033], ["C", "9b", 0.1133, 0.8867, 0.2409], ["C", "9b", 0.118, 0.882, 0.9261], ["C", "9b", 0.1273, 0.8727, 0.4123], ["C", "9b", 0.1449, 0.8551, 0.0907], ["C", "9b", 0.1721, 0.8279, 0.4805], ["C", "18c", 0.1007, 0.3514, 0.0964], ["N", "9b", 0.0512, 0.9488, 0.3944], ["N", "9b", 0.0673, 0.9327, 0.2331], ["N", "9b", 0.2091, 0.7909, 0.5379], ["H", "3a", 0, 0, 0.5993], ["H", "9b", 0.0805, 0.9195, 0.6368], ["H", "9b", 0.143, 0.857, 0.8231], ["H", "18c", 0.023, 0.3818, 0.7499], ["H", "18c", 0.0428, 0.1931, 0.9143], ["H", "18c", 0.1167, 0.3907, 0.2131], ["H", "18c", 0.128, 0.4009, -0.0072]], "relaxed_in": "r²SCAN+rVV10", "starting_structure": "a measured one from the Crystallography Open Database"}, "values": {"refractive_index_at_long_wavelengths": 1.7, "electronic_permittivity": 2.89, "refractive_index_at_589_nm": 1.73, "birefringence_at_long_wavelengths": 0.007, "birefringence_at_589_nm": 0.004, "abbe_number": 33, "onset_of_direct_absorption_at_1_per_μm_eV": 5.3, "onset_above_band_gap_eV": 0.0, "onset_of_direct_absorption_at_10_per_μm_eV": 5.43, "direct_absorption_at_589_nm_per_μm": 0, "efficiency_of_an_ideal_solar_cell_0.5_μm_thick_by_direct_absorption_percent": 0.0}, "ground_state": {"method": "r²SCAN+rVV10", "program": "dft", "energy_above_hull_meV_per_atom": 193, "magnetic_order": "none"}, "notes_on_the_results": {"notes": ["Every transition is moved up by 0.89 eV, which makes the least direct gap 5.30 eV, as in HSE06. That is also its band gap.", "The transition across r²SCAN+rVV10's least direct gap, at the zone-boundary point k = (0, 1, 0.5), is allowed: its Kane energy 2|p|²/m is 2.10 eV, as a mean over polarisations (3.2 across c and 0.00 along c). That is summed over the 2 transitions within about 0.03 eV of the lowest.", "Some polarisation reaches 1 per μm at 5.30 eV, and at 5.74 eV all of them do, a spread of 0.44 eV. By axis, it is first reached at 5.30 eV across c and 5.74 eV along c.", "Up to 12 eV, the mean ε₂, smoothed by 0.1 eV, has 5 peaks, of which the lowest in energy and the most prominent are 2.8 at 5.9 eV, 3.7 at 6.5 eV, 2.4 at 7.5 eV and 2.2 at 9.3 eV."]}, "run_times": {"this_property": ["HSE06 single point with band energies (66 atoms, 3×3×3 k-mesh, bands at 3 k-points): 3.9 min on 16 vCPUs (Intel Xeon).", "r²SCAN+rVV10 single point with independent-particle optics (66 atoms, 32 k-points, 251 bands, k·p interpolation between the k-points): 31 s on 16 vCPUs (AMD EPYC).", "r²SCAN+rVV10 single point with independent-particle optics (66 atoms, 32 k-points, 1 k-point for the optics, 99 empty bands): 31 s on 16 vCPUs (AMD EPYC).", "Together these used 79 vCPU-minutes."]}}